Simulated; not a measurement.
{"formula": "Ca4Pd3Ga", "space_group": "Pmm2", "property": "optical response and colour of a metal", "method": {"name": "r²SCAN", "program": "dft", "known_error": "In our tests on 21 metals, its reflectance near 633 nm missed the measured one by 4 percentage points in the median, but by 19 to 28 in copper, TiN and AuAl₂, and in an earlier test by 38 in VN."}, "notes": ["The spectrum is that of independent particles, without local fields or spin–orbit coupling. The free electrons' damping isn't calculated, but taken as 0.1 eV. The transitions between bands are smeared by 0.1 eV, and their lifetimes, which would smooth peaks and dips, are left out.", "A reflectance is a flat surface's at normal incidence, and the colour is that of its mirror reflection in daylight. They and ε are means over polarisations. The film is free-standing and has that mean ε, and the sunlight is AM1.5G. The sphere is far smaller than the wavelength, and a value for a range is a mean over photon energy.", "The lowest plasmon is taken as the first energy at which ε₁ rises through zero with an ε₂ under 2, or under 5 if that zero is sharp. The strongest peak of energy loss can lie far higher. Over 8 eV ε₁ often grazes zero, so the plasmon can be many eV wide, and another zero could have counted. Its energy hasn't been tested against measurement."], "structure": {"cell": {"a": 4.06, "b": 4.372, "c": 10.933}, "sites": [["Ca", "1a", 0, 0, 0], ["Ca", "1b", 0, 0.5, 0.3005], ["Ca", "1c", 0.5, 0, 0.5135], ["Ca", "1d", 0.5, 0.5, 0.7805], ["Pd", "1a", 0, 0, 0.7243], ["Pd", "1b", 0, 0.5, 0.5702], ["Pd", "1c", 0.5, 0, 0.2056], ["Ga", "1d", 0.5, 0.5, 0.0899]], "relaxed_in": "r²SCAN", "starting_structure": "a calculated one from the Alexandria database"}, "values": {"unscreened_plasma_energy_of_free_electrons_eV": 3.26, "least_unscreened_plasma_energy_over_polarisations_eV": 2.11, "polarisation_of_plasmon_and_onset": "along b", "lowest_plasmon_eV": 8.15, "interband_onset_eV": null, "reflectance_percent": {"450 nm": 49, "550 nm": 59, "633 nm": 60, "650 nm": 60}, "permittivity_at_633_nm": {"ε1": -6.3, "ε2": 13}, "interband_ε2": {"0.5 eV": 66, "0.75 eV": 47, "1 eV": 28, "1.25 eV": 20, "1.5 eV": 19, "2 eV": 13, "3 eV": 6.1, "5 eV": 3.9}, "plasmonic_quality_−ε1/ε2_at_633_nm": 0.47, "colour_CIELAB": {"L*": 81, "a*": -3, "b*": 8, "C*": 9}, "sunlight_absorbed_by_an_opaque_piece_percent": 40, "daylight_through_a_10_nm_film_percent": 37, "width_of_hyperbolic_range_eV": 0.0, "absorption_of_a_small_sphere_in_water_um2_per_um3": {"400 to 700 nm": 31, "700 to 1350 nm": 6.5}, "mean_interband_ε2_from_800_to_2500_nm": 33}, "ground_state": {"method": "r²SCAN", "program": "dft", "energy_above_hull_meV_per_atom": 51, "magnetic_order": "none"}, "notes_on_the_results": {"notes": ["The free electrons' plasma energy is 3.26 eV (3.5 along a, 3.9 along b and 2.1 along c). The plasmon is given for light polarised along b, where the crystal conducts best. That polarisation's ε₁ first rises through zero at 7.17 eV, but with an ε₂ of 2.1 that is too damped to count as a plasmon. With such a loss a zero counts only if its width is under a fifth of its energy, and this one's width is 4.05 eV. The lowest zero that is sharp, or has little loss, is the plasmon at 8.15 eV. By axis, the lowest plasmons are: 6.41 eV (a zero at 1.80 eV is too damped) along a, none under 8 eV (a zero at 7.17 eV is too damped) along b and none under 8 eV (a zero at 0.20 eV is too damped) along c.", "For light polarised along b, the ε₂ of the transitions between bands is already over 1 at 0.3 eV, the lowest energy that is looked at, so no onset is given. A clear window, in which it stays under 1 just above the plasmon, is looked for only where the plasmon lies under 5 eV.", "At 633 nm, by axis, ε is −2.2 + 14i along a, −11 + 10i along b and −6.0 + 16i along c. Depending on the polarisation, it reflects 51% along a, 70% along b and 59% along c, a contrast of 18 points by the unrounded values.", "The absorption of a small sphere of it in water has no strong, clear peak between 0.5 and 5 eV, but rises to 93 μm² per μm³ by 5 eV. The sphere's plasmon needs ε₁ near −3.5 and a small ε₂.", "From 0.3 eV, the lowest energy that is looked at, to 0.72 eV, ε₁ is negative for one polarisation and positive for another, and that is the widest of several such stretches. But to count as hyperbolic it has to be larger in size than ε₂ in both, and no such range is 0.05 eV wide. Within that stretch it comes nearest at 0.30 eV, where ε is −100 + 124i along a, −75 + 182i along b and 24 + 86i along c."]}, "run_times": {"this_property": ["r²SCAN single point with independent-particle optics (8 atoms, 324 k-points, 162-point k-mesh for the optics, 145 bands, k·p interpolation between the k-points): 74 s on 4 vCPUs (AMD EPYC)."]}}